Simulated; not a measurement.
{"formula": "SrCaMnSe3", "space_group": "Cmcm", "property": "electronic permittivity and Born charges", "method": {"name": "HSE06 perturbation theory, with the ions held, on the structure from r²SCAN+rVV10, in its magnetic order and averaged over that order's domains", "program": "dft", "known_error": "In our tests of HSE06 on 15 magnetic insulators, beside four in which it gave no value or didn't finish, the electronic permittivity was typically 6% from the measured one, and no crystal's mean error was much over 10%, except in two compounds of Eu, whose values were 20 and 51% too high."}, "notes": ["The indices and the reflectance, at normal incidence, hold well below the gap and above the vibrations, and the polarisability is by Clausius and Mossotti's relation. A single permittivity is a mean over directions, and the single index and the reflectance follow from the mean electronic permittivity. The principal indices are listed lowest first, and the birefringence is their spread.", "Tensors have x along a and y in the plane of a and b, and a Born tensor is that of the atom at its site's listed position, with a row for each direction of the field. An element's sites are numbered in the structure's order.", "The structure's stability wasn't tested in HSE06.", "The remaining notes are on the crystal's structure and ground state.", "Without a U, the gap in r²SCAN+rVV10 of a compound with moments on an open d shell can be several times too narrow.", "r²SCAN+rVV10 can choose the wrong magnetic order, or give one to a crystal that really has none."], "caution": "Some of these results are doubtful; see the notes after them.", "values": {"electronic_permittivity": 5.26, "refractive_index": 2.29, "principal_refractive_indices": [2.248, 2.307, 2.324], "birefringence": 0.076, "reflectance_below_the_gap": 0.154, "electronic_polarisability_Å3_per_formula_unit": 21.9, "electronic_permittivity_tensor": [[5.4, 0, 0], [0, 5.05, 0], [0, 0, 5.32]], "born_charges_e": [{"site": "Sr", "mean": 2.68, "tensor": [[2.71, 0, 0], [0, 2.99, 0], [0, 0, 2.33]]}, {"site": "Ca", "mean": 2.13, "tensor": [[2.35, 0, 0], [0, 1.63, 0.3], [0, 0.47, 2.42]]}, {"site": "Mn", "mean": 1.55, "tensor": [[1.73, 0, 0], [0, 1.29, 0], [0, 0, 1.62]]}, {"site": "Se1", "mean": -2.16, "tensor": [[-2.67, 0, 0], [0, -2.03, 0], [0, 0, -1.78]]}, {"site": "Se2", "mean": -2.1, "tensor": [[-2.06, 0, 0], [0, -1.94, 0.09], [0, 0.1, -2.29]]}]}, "structure": {"cell": {"a": 4.171, "b": 13.65, "c": 11.002}, "sites": [["Sr", "4c", 0, 0.2458, 0.25], ["Ca", "4a", 0, 0, 0], ["Mn", "4c", 0, 0.5268, 0.25], ["Se", "4c", 0, 0.9198, 0.25], ["Se", "8f", 0, 0.3598, 0.5739]], "relaxed_in": "r²SCAN+rVV10", "starting_structure": "a calculated one from the Open Quantum Materials Database"}, "ground_state": {"method": "r²SCAN+rVV10", "program": "dft", "energy_above_hull_meV_per_atom": 58, "magnetic_order": "antiferromagnetic"}, "notes_on_the_results": {"notes": ["Those differ slightly, which adds to the error of any difference between the runs, and can by itself fail a check.", "The field's k-mesh was a little too coarse. So HSE06's response is corrected by half of the change that PBEsol+U shows from that mesh to a converged one, since HSE06's electronic permittivity changed by about that share in our tests. Uncorrected, the mean electronic permittivity is 5.15."]}, "run_times": {"this_property": ["HSE06 single point (24 atoms, 8 k-points, spin-polarised): 62 s on 16 vCPUs (Intel Xeon).", "HSE06 DFPT permittivity and Born charges with their ground state (24 atoms, 8 k-points, spin-polarised): 42 min on 32 vCPUs (Intel Xeon).", "PBEsol+U single point (24 atoms, 20 k-points, spin-polarised): 36 s on 4 vCPUs (AMD EPYC).", "PBEsol+U single point (24 atoms, 72 k-points, spin-polarised): 26 s on 16 vCPUs (Intel Xeon).", "PBEsol+U single point with band energies, 2 runs (24 atoms, 72 k-points, spin-polarised): 48 s (bands at 19 k-points) and 95 s (bands at 69 k-points) on 16 vCPUs (Intel Xeon).", "PBEsol+U DFPT permittivity and Born charges with their ground state (24 atoms, 8 k-points, spin-polarised): 5.1 min on 16 vCPUs (Intel Xeon).", "PBEsol+U DFPT permittivity and Born charges with their ground state (24 atoms, 24 k-points, further k-points of its own for the field's response, spin-polarised): 3.5 min on 16 vCPUs (Intel Xeon).", "Together these used 26 vCPU-hours."]}}